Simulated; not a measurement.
{"formula": "LaPdPtZn", "space_group": "R3m", "property": "relaxed structure and formation energy", "method": {"name": "r²SCAN", "program": "our DFT code", "known_error": "On alloys and other crystals with few anions or none in our tests, it missed measured formation enthalpies by 0.05 eV per atom and volumes by 1.5% on average. Its competing phases and elements may have used any of our builds. Put on one zero, their energies agreed within 0.13 meV per atom in nine of ten, but about one magnetic run in fifty ended in another state."}, "notes": ["A learned potential took the relaxation's first steps, and DFT finished it. No distortion of lower symmetry was looked for, except any that an order of spins or orbitals brings, so the crystal may be unstable against one.", "The values with spin–orbit coupling rest on a further run, with no atom moved. All the others leave it out. In our tests on six compounds, our DFT code and VASP differed by 0.01 eV per atom on average in the coupling's effect on the formation energy.", "The hull is built from a list of measured and predicted phases of these elements, in the same method. Most of those were relaxed by a learned potential and then loosely by DFT, which in a few left the potential's cell as it was.", "In our tests the cohesive energies of 22 transition metals missed by 0.4 eV per atom on average, and a compound carries its elements' errors in proportion.", "The states at the Fermi level are averaged over about 0.1 eV.", "The formation energy is relative to double hcp La, fcc Pd (ferromagnetic in r²SCAN, unlike the real metal; the moments lower that metal by about 10 meV per Pd atom), fcc Pt and hcp Zn.", "Our list of phases has no other structure of this formula, so none was compared."], "structure": {"cell": {"a": 4.383, "c": 14.827}, "sites": [["La", "3a", 0, 0, 0], ["Pd", "3a", 0, 0, 0.208], ["Pt", "3a", 0, 0, 0.7879], ["Zn", "3a", 0, 0, 0.4945]], "relaxed_in": "r²SCAN", "before_relaxation": {"source": "a calculated one from the Alexandria database", "space_group": "R3m", "cell": {"a": 4.43, "c": 14.746}, "sites": [["La", "3a", 0, 0, 0], ["Pd", "3a", 0, 0, 0.21], ["Pt", "3a", 0, 0, 0.7871], ["Zn", "3a", 0, 0, 0.4949]]}}, "values": {"formation_energy_eV_per_atom": -0.905, "energy_above_hull_meV_per_atom": 30, "cohesive_energy_eV_per_atom": 4.7, "band_gap_eV": 0.0, "states_at_fermi_level_per_eV_per_atom": 0.36, "unenhanced_sommerfeld_coefficient_mJ_per_K2_per_mol_of_atoms": 0.86, "density_g_per_cm3": 10.21, "volume_Å3_per_atom": 20.56, "magnetic_order": "none", "formation_energy_with_spin_orbit_eV_per_atom": -0.884, "band_gap_with_spin_orbit_eV": 0.0, "states_at_fermi_level_with_spin_orbit_per_eV_per_atom": 0.39, "dimensions_of_bonding": 3, "is_polar": true, "nearest_neighbours_Å": {"Pt–Zn": 2.6, "Pd–Zn": 2.62, "La–Pd": 3.08}, "neighbours": {"La": "4 Pd (1 at 3.08 and 3 at 3.14 Å), 4 Pt (3 at 3.10 and 1 at 3.14 Å) and 6 Zn (3 at 3.48 and 3 at 3.59 Å)", "Pd": "3 Zn at 2.62 Å, 3 Pt at 2.84 Å and 4 La (1 at 3.08 and 3 at 3.14 Å)", "Pt": "3 Zn at 2.60 Å, 3 Pd at 2.84 Å and 4 La (3 at 3.10 and 1 at 3.14 Å)", "Zn": "3 Pt at 2.60 Å, 3 Pd at 2.62 Å and 6 La (3 at 3.48 and 3 at 3.59 Å) [distorted icosahedron]"}, "lowest_mixture_of_other_formulas": [{"formula": "LaPt", "space_group": "Cmcm", "share_of_atoms": 0.5, "formation_energy_eV_per_atom": -1.273, "structure_is_from": "the Materials Project"}, {"formula": "PdZn", "space_group": "P4/mmm", "share_of_atoms": 0.5, "formation_energy_eV_per_atom": -0.596, "structure_is_from": "the Materials Project"}], "energy_above_that_mixture_meV_per_atom": 30}, "notes_on_the_results": {"notes": ["No lower state came from starting with parallel or opposed spins."]}, "run_times": {"relaxation_and_ground_state": ["The learned potential PET-MAD, first guess at the structure, which DFT may not use (4 atoms): 11 s on 4 vCPUs (AMD EPYC).", "Our DFT code, r²SCAN single point, 8 runs: from 5 s (4 atoms, 448 k-points, light settings) to 27 s (8 atoms, 224 k-points, spin-polarised, light settings) on 4 vCPUs (AMD EPYC), summing to 89 s.", "Our DFT code, r²SCAN single point (8 atoms, 256 k-points, spin-polarised, light settings): 14 s on 16 vCPUs (AMD EPYC).", "Our DFT code, r²SCAN relaxation (4 atoms, 675 k-points, 4 steps): 10 s on 4 vCPUs (AMD EPYC).", "Our DFT code, r²SCAN relaxation (4 atoms, 2,700 k-points, 5 steps): 18 s on 16 vCPUs (AMD EPYC).", "Our DFT code, r²SCAN single point with band energies (4 atoms, 675 k-points, bands at 292 k-points): 22 s on 4 vCPUs (AMD EPYC).", "Our DFT code, r²SCAN single point with density of states (4 atoms, 2,000 k-points): 24 s on 4 vCPUs (AMD EPYC).", "Our DFT code, r²SCAN+SOC single point with density of states (4 atoms, 2,000 k-points): 26 s on 16 vCPUs (AMD EPYC).", "Together these used 26 vCPU-minutes."]}}